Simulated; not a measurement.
{"formula": "Cs3BiBr6", "space_group": "P4_2/m", "property": "spin–orbit splittings at the band edges", "method": {"name": "r²SCAN with spin–orbit coupling", "program": "dft", "known_error": "In our tests on 11 semiconductors with no atom heavier than tellurium, r²SCAN's split-off energies were typically 5% under the measured ones (in Carrier and Wei, arXiv:cond-mat/0403409), while its gaps are usually too narrow, and its spin splittings have had only one test against measurement (Sakano et al., arXiv:1205.3005)."}, "notes": ["The bands, and so the gap, were made self-consistent with spin–orbit coupling, with no atom moved.", "The crystal has an inversion, which with time reversal keeps every level twofold, so no band's spins are split.", "The remaining notes are on the crystal's structure and ground state.", "Without spin–orbit coupling, the gap in r²SCAN+rVV10 of a compound of Pb, Bi or Po can be far wider than the real one, as it is in PbTe and Bi₂Te₃.", "With spin–orbit coupling a gap in r²SCAN+rVV10 is usually too narrow, so it needn't be nearer the real one than the gap without."], "values": {"r²SCAN_gap_without_the_coupling_eV": 3.8, "r²SCAN_gap_with_the_coupling_eV": 2.8, "valence_top_at": "R", "conduction_bottom_at": "M", "valence_spin_splitting_meV": 0, "valence_spin_splitting_coefficient_α_eV_Å": 0, "conduction_spin_splitting_meV": 0, "conduction_spin_splitting_coefficient_α_eV_Å": 0}, "structure": {"cell": {"a": 9.798, "c": 8}, "sites": [["Cs", "2a", 0, 0, 0], ["Cs", "4j", 0.4078, 0.2344, 0], ["Bi", "2c", 0, 0.5, 0], ["Br", "4j", 0.2804, 0.5782, 0], ["Br", "8k", 0.068, 0.3024, 0.2514]], "relaxed_in": "r²SCAN+rVV10", "starting_structure": "a calculated one from the Open Quantum Materials Database"}, "ground_state": {"method": "r²SCAN+rVV10", "program": "dft", "energy_above_hull_meV_per_atom": 0, "magnetic_order": "none"}, "notes_on_the_results": {"notes": ["Without the coupling, neither edge is a threefold level that lies clear of the other bands, so no split-off energy is given."]}, "run_times": {"this_property": ["r²SCAN single point, 2 runs (20 atoms): 21 s (3×3×3 k-mesh) and 43 s (54 k-points) on 4 vCPUs (Intel Xeon).", "r²SCAN single point with band energies, 3 runs (20 atoms, 3×3×3 k-mesh): from 7 s (bands at 10 k-points) to 23 s (bands at 35 k-points) on 16 vCPUs (Intel Xeon), summing to 51 s.", "r²SCAN+SOC single point with band energies (20 atoms, 3×3×3 k-mesh, with a search for the band edges over many further k-points): 19 s on 16 vCPUs (Intel Xeon).", "Together these used 23 vCPU-minutes."]}}